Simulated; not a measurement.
{"formula": "CaPtGa3", "space_group": "I4mm", "property": "orbital make-up of the electronic states", "method": {"name": "r²SCAN, with Löwdin's projections of the states", "program": "our DFT code", "known_error": "In our tests on 61 crystals, our DFT code and VASP agreed within 0.05 eV on a centre and 1 point on a share nine times in ten, but another choice of orbitals often changes a share by 10 to 60% of itself, and typically moves a centre by 0.1 eV, or by 0.3 for an early metal's d and 0.7 for a metal's p."}, "notes": ["Our DFT code projects the states on free atoms' orbitals, made orthogonal by Löwdin's method, and our own script averages over energy, so counts and shares are approximate.", "A shell's centre is the mean energy of the middle 80% of its filled states, over all its element's atoms, and its marks are the means around their 10% and 90% points. Its count includes its share of the bonds, so a formally empty shell has one too.", "Energies are from the Fermi level, and states are counted down to −12 eV, or −17 for Ga 4s and Ga 4p. A shell may have gaps between its marks, so its centre is a mean and needn't be a level. Weight in a distant band can pull a mark far out, and the centre too.", "Densities of states are of both spins, and are converged to about 5%, except beside narrow peaks and in dips. Those at the Fermi level are averaged over about 0.1 eV, so beside a steep edge they take in its tail.", "The rest of the states lies in shells that aren't named, such as most elements' outer s, or in no orbital, as between the atoms. Most metals' empty p shells aren't projected on, so their neighbours' counts and shares take in part of that weight.", "The empty d shell of Ca is projected on for the shares, and not for the counts.", "The d shell of Ca is wide enough to take in part of the neighbours' states, so its weight at the Fermi level can be too high.", "These states are calculated without spin–orbit coupling, which would split Pt 5d."], "structure": {"cell": {"a": 4.23, "c": 10.789}, "sites": [["Ca", "2a", 0, 0, 0], ["Pt", "2a", 0, 0, 0.3777], ["Ga", "2a", 0, 0, 0.6051], ["Ga", "4b", 0, 0.5, 0.2515]], "relaxed_in": "r²SCAN", "starting_structure": "a calculated one from the Materials Project"}, "values": {"filled_shells": {"Pt 5d": {"electrons_per_atom": 9.1, "centre_eV": -3.65, "lower_mark_eV": -5.2, "upper_mark_eV": -2.0}, "Ga 4s": {"electrons_per_atom": 1.2, "centre_eV": -6.54, "lower_mark_eV": -9.9, "upper_mark_eV": -1.8}, "Ga 4p": {"electrons_per_atom": 2.3, "centre_eV": -3.42, "lower_mark_eV": -8.0, "upper_mark_eV": -0.5}}, "states_at_the_fermi_level_per_eV_per_atom": 0.37, "mean_states_per_eV_per_atom_in_ranges_from_the_fermi_level": {"−1.5 to 0 eV": 0.41, "−0.3 to 0 eV": 0.38, "0 to 0.3 eV": 0.37, "0 to 1.5 eV": 0.33}, "shares_at_the_fermi_level_percent": {"Ga 4p": 54, "Ca 3d": 17, "Pt 5d": 14, "Ga 4s": 9, "the rest": 7}, "states_at_the_fermi_level_per_eV_per_atom_of_its_element": {"Ca 3d": 0.3, "Pt 5d": 0.25, "Ga 4s": 0.055, "Ga 4p": 0.33}}, "ground_state": {"method": "r²SCAN", "program": "our DFT code", "energy_above_hull_meV_per_atom": 27, "magnetic_order": "none"}, "notes_on_the_results": {"notes": ["Within 1.5 eV of the Fermi level the density of states, per eV and atom and averaged over about 0.1 eV, is highest (0.48) at −0.55 eV. Within 1.5 eV of the Fermi level it is lowest (0.24) at the upper end of that range.", "The remaining notes are on the crystal's structure and ground state.", "The crystal lies 27 meV per atom above another structure of this formula, one built by analogy with a form of EuPdGa₃, in space group Cmcm."]}, "run_times": {"this_property": ["Our DFT code, r²SCAN single point with density of states, 2 runs (5 atoms, 9×9×9 k-mesh, 17×17×17 k-mesh for the density of states): 48 to 49 s each on 4 vCPUs (AMD EPYC).", "Of these, the runs added for the analysis of the shells (methods run: r²SCAN) used 3.3 vCPU-minutes.", "Of these, the runs added for the analysis of the Fermi level (methods run: r²SCAN) used 3.2 vCPU-minutes.", "A calculation may also rest on runs that weren't added for it."]}}